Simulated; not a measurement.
{"formula": "TlCoInF6", "space_group": "C2/m", "property": "magnetic ground state among collinear orders", "method": {"name": "r²SCAN+U (U = 2.3 eV on Co)", "program": "dft", "known_error": "On oxides and halides with a U in our tests, it told rightly whether a magnet has a net moment or is an antiferromagnet in 158 of 184, missed measured ordered moments by 0.3 μB on average, and gave an order to 10 of 11 that really have none. Its competing phases and elements may have used any of our builds. Put on one zero, their energies agreed within 0.13 meV per atom in nine of ten, but about one magnetic run in fifty ended in another state."}, "notes": ["The moments are spins alone, and a site's is that within a sphere whose radius is about 0.4 of its atom's shortest bond.", "The values with spin–orbit coupling rest on a further run, with no atom moved and the spins started along c. All the others leave it out.", "In our tests on five chlorides and bromides, the gap in r²SCAN with a U was up to 1.5 eV too narrow. We have tested no fluoride, whose gap may be several eV too narrow.", "With spin–orbit coupling a gap in r²SCAN+U is usually too narrow, so it needn't be nearer the real one than the gap without.", "With a U, an order of the d orbitals can distort a crystal far more than it really does."], "caution": "Some of these results are doubtful; see the notes after them.", "structure": {"cell": {"a": 13.405, "b": 7.431, "c": 7.757, "beta": 125.29}, "sites": [["Tl", "4i", 0.4612, 0, 0.7136], ["Co", "4e", 0.25, 0.25, 0], ["In", "2a", 0, 0, 0], ["In", "2c", 0, 0, 0.5], ["F", "4i", 0.0742, 0, 0.3242], ["F", "4i", 0.3089, 0, 0.0528], ["F", "8j", 0.1153, 0.2083, 0.6851], ["F", "8j", 0.116, 0.2081, 0.0483]], "relaxed_in": "r²SCAN+U (U = 2.3 eV on Co)", "starting_structure": "a calculated one from the Alexandria database"}, "values": {"magnetic_order": "antiferromagnetic", "kind_of_order_is_decided_in_this_method": true, "net_moment_μB_per_formula_unit": 0.0, "site_moments_μB": {"Co": [2.61, -2.61]}, "with_spin_orbit": {"sizes_of_spin_moments_μB": {"Co": 2.61}}, "without_it_on_the_same_k_points": {"sizes_of_spin_moments_μB": {"Co": 2.61}}, "list_of_orders": [{"order": "the ground state's order (spins opposed in all of the Co–Co pairs at 3.71 Å and all at 6.71 Å)", "energy_meV_per_magnetic_atom": -7.4}, {"order": "spins opposed in all of the Co–Co pairs at 3.71 Å and half at 6.71 Å", "energy_meV_per_magnetic_atom": -7.0}, {"order": "spins opposed in all of the Co–Co pairs at 3.71 Å and none at 6.71 Å", "energy_meV_per_magnetic_atom": -6.6}, {"order": "spins opposed in half of the Co–Co pairs at 3.71 Å and half at 6.71 Å", "energy_meV_per_magnetic_atom": -3.7}, {"order": "parallel spins", "energy_meV_per_magnetic_atom": 0}]}, "ground_state": {"method": "r²SCAN+U", "program": "dft", "energy_above_hull_meV_per_atom": 30}, "notes_on_the_results": {"notes": ["By their coarse meshes of k-points, the list's energies can be several meV off.", "The crystal's relaxation began in space group Imma with 18 atoms in the primitive cell, and didn't keep that symmetry.", "Spins are opposed in all of the Co–Co pairs at 3.72 Å. The spins form alternating (110) layers, 3.1 Å apart. The pairs that F bridges at over 140° are Co–F–Co at 3.72 Å (142°), all opposed.", "This is the lowest state found from ten collinear starts. The list's distances and energies, per Co, are from rougher runs with fewer k-points, on the structure relaxed from parallel spins. With the two compared states relaxed and with the full k-points, this state lies 7.6 meV per Co below parallel spins. The list leaves out further states, from −0.7 up.", "The electrons with a U may settle in several states, and this is the lowest that a search found in this cell. The orbitals with a U have less symmetry than the starting structure, and the atoms were free to follow."]}}